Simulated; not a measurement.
{"formula": "MgCo3B2", "space_group": "P6/mmm", "property": "electric field gradients and quadrupole couplings", "method": {"name": "r²SCAN", "program": "dft", "known_error": "In our tests on 74 crystals, 83 quadrupole couplings of various elements lay typically 10% from the measured ones, and within 25% four times in five, though small ones can be far off."}, "notes": ["The gradients are for atoms at rest. Vzz is the tensor's principal value of largest size. A coupling is the size of eQVzz/h, for the isotope's tabulated quadrupole moment Q (Stone, IAEA, INDC(NDS)-0833, 2021).", "The remaining notes are on the crystal's structure and ground state.", "r²SCAN puts the magnetic metals Cr, Fe and Co too low in energy beside many of their compounds, so one that has been made can seem unstable, most of all where that element is among its competing phases."], "caution": "Some of these results are doubtful; see the notes after them.", "values": {"sites": {"Mg": {"Vzz_1e21_V_per_m2": -0.18, "asymmetry": 0.0, "isotope": "25Mg", "quadrupole_coupling_size_MHz": 0.879, "highest_NQR_line_MHz": 0.264}, "Co": {"Vzz_1e21_V_per_m2": 2.93, "asymmetry": 0.23, "isotope": "59Co", "quadrupole_coupling_size_MHz": 29.7, "highest_NQR_line_MHz": 6.34}, "B": {"Vzz_1e21_V_per_m2": -0.06, "asymmetry": 0.0, "Vzz_axis": "along c", "isotope": "11B", "quadrupole_coupling_size_MHz": 0.055, "highest_NQR_line_MHz": 0.027}}}, "structure": {"cell": {"a": 5.042, "c": 2.702}, "sites": [["Mg", "1a", 0, 0, 0], ["Co", "3g", 0.5, 0, 0.5], ["B", "2c", "1/3", "2/3", 0]], "relaxed_in": "r²SCAN", "starting_structure": "a calculated one, made by putting other elements into a structure from the Materials Project or the Crystallography Open Database and relaxing it with the learned potential PET-OMat"}, "ground_state": {"method": "r²SCAN", "program": "dft", "energy_above_hull_meV_per_atom": 24, "magnetic_order": "none"}, "notes_on_the_results": {"notes": ["By Löwdin's projections, B's p orbital along the axis of Vzz holds 0.89 electrons, and the two across it 0.97 each on average. These counts move charge from anions to cations, so they compare only between sites with like neighbours, and to about 0.03 electron. In our tests an imbalance of under 0.2 electron followed the gradient poorly.", "At Mg and Co, a coarser mesh of k-points may change the gradient by up to a quarter, or by 0.04 × 10²¹ V/m² where it is small.", "The remaining notes are on the crystal's structure and ground state.", "Another structure of this formula, one built by analogy with a form of MgNi₃B₂, in space group P6_422, lies 16 meV per atom below the crystal."]}, "run_times": {"this_property": ["r²SCAN single point with electric field gradients, 2 runs (6 atoms): 16 s (3,887 k-points) and 23 s (7,680 k-points) on 4 vCPUs (AMD EPYC).", "r²SCAN single point (6 atoms, 1,800 k-points): 10 s on 4 vCPUs (AMD EPYC).", "Together these used 3.3 vCPU-minutes."]}}